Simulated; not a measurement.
{"formula": "Zn4MnOS4", "space_group": "Cm", "property": "orbital make-up of the electronic states", "method": {"name": "r²SCAN, with Löwdin's projections of the states", "program": "our DFT code", "known_error": "In our tests on 61 crystals, our DFT code and VASP agreed within 0.05 eV on a centre and 1 point on a share nine times in ten, but another choice of orbitals often changes a share by 10 to 60% of itself, and typically moves a centre by 0.1 eV, or by 0.3 for an early metal's d and 0.7 for a metal's p."}, "notes": ["Our DFT code projects the states on free atoms' orbitals, made orthogonal by Löwdin's method, and our own script averages over energy, so counts and shares are approximate.", "A shell's centre is the mean energy of the middle 80% of its filled states, over all its element's atoms, and its marks are the means around their 10% and 90% points. Its count includes its share of the bonds, so a formally empty shell has one too.", "What a shell has below the lowest energy that is counted, as in the 2s bands of N, O and F, is left out, so its count can be short.", "In our tests against measurement (in arXiv:1505.05245 and arXiv:2007.11150), r²SCAN put the d states of Zn and Cd 1.6 to 3.2 eV too high.", "Energies are from the valence-band top, and states are counted down to −12 eV, or −17 for Zn 3d. A shell may have gaps between its marks, so its centre is a mean and needn't be a level. Weight in a distant band can pull a mark far out, and the centre too.", "The shares of the highest filled and the lowest empty state are means over any states that are degenerate with them. Those within 0.3 eV can differ, since a flatter band nearby can outweigh that state.", "The remaining notes are on the crystal's structure and ground state.", "r²SCAN can choose the wrong magnetic order, or give one to a crystal that really has none."], "caution": "Some of these results are doubtful; see the notes after them.", "structure": {"cell": {"a": 12.325, "b": 3.707, "c": 9.156, "beta": 120.44}, "sites": [["Zn", "2a", 0, 0, 0], ["Zn", "2a", 0.1848, 0, 0.752], ["Zn", "2a", 0.372, 0, 0.5915], ["Zn", "2a", 0.6198, 0, 0.4305], ["Mn", "2a", 0.805, 0, 0.1882], ["O", "2a", 0.1954, 0, 0.5416], ["S", "2a", 0.4103, 0, 0.3638], ["S", "2a", 0.6026, 0, 0.1642], ["S", "2a", 0.7879, 0, 0.9163], ["S", "2a", 0.989, 0, 0.7397]], "relaxed_in": "r²SCAN", "starting_structure": "a calculated one, made by putting other elements into a structure from the Materials Project or the Crystallography Open Database and relaxing it with the learned potential PET-OMat"}, "values": {"filled_shells": {"Zn 3d": {"electrons_per_atom": 10.0, "centre_eV": -6.22, "lower_mark_eV": -6.7, "upper_mark_eV": -5.0}, "Mn 3d": {"electrons_per_atom": 5.3, "centre_eV": -2.18, "lower_mark_eV": -3.8, "upper_mark_eV": -0.4}, "O 2p": {"electrons_per_atom": 5.3, "centre_eV": -3.64, "lower_mark_eV": -6.7, "upper_mark_eV": -1.6}, "S 3p": {"electrons_per_atom": 5.2, "centre_eV": -2.8, "lower_mark_eV": -5.7, "upper_mark_eV": -0.8}}, "shares_within_0.3_eV_of_the_valence_band_top_percent": {"S 3p": 59, "Mn 3d": 31, "Zn 3d": 3, "O 2p": 2, "the rest": 5}, "shares_within_0.3_eV_of_the_conduction_band_bottom_percent": {"S 3p": 8, "Mn 3d": 5, "O 2p": 1, "the rest": 86}, "shares_of_the_highest_filled_state_percent": {"S 3p": 60, "Mn 3d": 29, "Zn 3d": 4, "O 2p": 3, "the rest": 4}, "shares_of_the_lowest_empty_state_percent": {"S 3p": 4, "Mn 3d": 2, "the rest": 94}}, "ground_state": {"method": "r²SCAN", "program": "our DFT code", "energy_above_hull_meV_per_atom": 91, "magnetic_order": "antiferromagnetic"}, "notes_on_the_results": {"notes": ["The rest of the states lies in shells that aren't named, such as most elements' outer s, or in no orbital, as between the atoms. At the conduction-band bottom it is so large that the named shells are a poor description. Most metals' empty p shells aren't projected on, so their neighbours' counts and shares take in part of that weight.", "The remaining notes are on the crystal's structure and ground state.", "Without a U, the gap in r²SCAN of a compound with moments on an open d shell can be several times too narrow."]}, "run_times": {"this_property": ["Our DFT code, r²SCAN single point with density of states (20 atoms, 4×4×4 k-mesh, 504-point k-mesh for the density of states, spin-polarised): 4.1 min on 16 vCPUs (AMD EPYC)."]}}